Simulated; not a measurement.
{"formula": "Ag2NiCr2S6", "space_group": "C2/m", "property": "magnetic ground state among collinear orders", "method": {"name": "r²SCAN", "program": "dft", "known_error": "On insulators without a U in our tests, it told rightly whether a magnet has a net moment or is an antiferromagnet in 124 of 135, missed measured ordered moments by 0.4 μB on average, and gave an order to 9 of 22 that really have none. Its competing phases and elements may have used any of our builds. Put on one zero, their energies agreed within 0.13 meV per atom in nine of ten, but about one magnetic run in fifty ended in another state."}, "notes": ["The moments are spins alone, and a site's is that within a sphere whose radius is about 0.4 of its atom's shortest bond.", "A label such as S2 counts that element's sites, in the structure's order."], "caution": "Some of these results are doubtful; see the notes after them.", "values": {"magnetic_order": "antiferromagnetic", "kind_of_order_is_decided_in_this_method": true, "net_moment_μB_per_formula_unit": 0.0, "site_moments_μB": {"Cr": [2.61, -2.61], "S2": [0.05, -0.05]}, "list_of_orders": [{"order": "the ground state's order (spins opposed in all of the Cr–Cr pairs at 3.34 Å, none at 3.50 Å and all at 7.02 Å)", "energy_meV_per_magnetic_atom": -26}, {"order": "spins opposed in all of the Cr–Cr pairs at 3.34 Å, none at 3.50 Å and none at 7.02 Å", "energy_meV_per_magnetic_atom": -25}, {"order": "spins opposed in all of the Cr–Cr pairs at 3.34 Å, all at 3.50 Å and all at 7.02 Å", "energy_meV_per_magnetic_atom": -23}, {"order": "spins opposed in all of the Cr–Cr pairs at 3.34 Å, all at 3.50 Å and none at 7.02 Å", "energy_meV_per_magnetic_atom": -23}, {"order": "parallel spins", "energy_meV_per_magnetic_atom": 0}]}, "structure": {"cell": {"a": 5.995, "b": 10.191, "c": 7.076, "beta": 95.77}, "sites": [["Ag", "4g", 0, 0.1499, 0], ["Ni", "2c", 0, 0, 0.5], ["Cr", "4h", 0, 0.3432, 0.5], ["S", "4i", 0.3356, 0, 0.6894], ["S", "8j", 0.1386, 0.1619, 0.3258]], "relaxed_in": "r²SCAN", "starting_structure": "a calculated one from the Alexandria database"}, "ground_state": {"method": "r²SCAN", "program": "dft", "energy_above_hull_meV_per_atom": 65}, "notes_on_the_results": {"notes": ["By their coarse meshes of k-points, the list's energies can be several meV off.", "Spins are opposed in all of the Cr–Cr pairs at 3.20 Å and in none at 3.55 Å.", "This is the lowest state found from 13 collinear starts. The list's distances and energies, per Cr, are from rougher runs with fewer k-points, on the structure relaxed from parallel spins. With the two compared states relaxed and with the full k-points, this state lies 42 meV per Cr below parallel spins. The list leaves out further states, from −16.7 up.", "Without a U, the gap in r²SCAN of a compound with moments on an open d shell can be several times too narrow."]}}